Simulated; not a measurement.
{"formula": "LaBi2O4Se", "space_group": "P4/mmm", "property": "magnetocrystalline anisotropy and orbital moments", "method": {"name": "r²SCAN with spin–orbit coupling, by second variation with a local stand-in for r²SCAN's exchange–correlation kernel in the spins' response", "program": "dft", "known_error": "On 20 ferromagnetic metals in our tests, given their measured structures and orders, it had the measured easy direction for 15 and the anisotropy constant within a factor of two for 10, but another order can reverse its sign."}, "notes": ["These values belong to the calculated collinear order, which may well not be the real one, and another order would have others.", "The finest k-mesh has 2,304 points, with 90 empty bands and a smearing of 0.1 eV.", "The remaining notes are on the crystal's structure and ground state.", "Without a U, r²SCAN can turn an insulating oxide or halide with moments into a metal.", "r²SCAN can give a metal moments that are too large, or that the real one lacks, and can choose the wrong order."], "caution": "The crystal's structure or ground state is in some doubt; see the notes after the results.", "structure": {"cell": {"a": 3.936, "c": 9.496}, "sites": [["La", "1a", 0, 0, 0], ["Bi", "2h", 0.5, 0.5, 0.2751], ["O", "4i", 0, 0.5, 0.1607], ["Se", "1b", 0, 0, 0.5]], "relaxed_in": "r²SCAN", "starting_structure": "a calculated one from the Alexandria database"}, "values": {"anisotropy_constant_MJ_per_m3": null}, "ground_state": {"method": "r²SCAN", "program": "dft", "energy_above_hull_meV_per_atom": 80, "magnetic_order": "ferromagnetic", "kind_of_order_is_decided_in_this_method": false}, "notes_on_the_results": {"notes": ["None of the figures below is given as a value, since it is an oxide or a halide that comes out as a metal, which is often false and then spoils the anisotropy.", "Spin–orbit coupling is added to the collinear state by second variation. In r²SCAN the spin moments within atomic spheres are O 0.03, Se 0.75 μB. The net spin moment gives μ₀M = 0.08 T.", "The spins come out lying in the plane at right angles to c. Along c they cost 2.59 meV per magnetic atom more, so K = −2.82 MJ/m³, to within about 0.11 from the k-points and their smearing.", "Orbital moments within atomic spheres, in second variation, with the spins along c and then along a, and positive where parallel to the atom's spin: Se 0.066 and 0.072 μB.", "The remaining notes are on the crystal's structure and ground state.", "The magnetic order is undecided, since the lowest states are too close to rank with confidence."]}, "run_times": {"this_property": ["r²SCAN single point with force-theorem magnetic anisotropy (8 atoms, 288 k-points, spin-polarised): 61 s on 4 vCPUs (AMD EPYC).", "r²SCAN single point with force-theorem magnetic anisotropy (8 atoms, 288 k-points, 2,304-point k-mesh for the non-self-consistent bands, spin-polarised): 64 s on 16 vCPUs (AMD EPYC).", "pymatgen, Ewald sums of magnetic dipoles: 1 s on 4 vCPUs (AMD EPYC).", "Together these used 21 vCPU-minutes."]}}